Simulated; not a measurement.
{"step": "SiCl2N(CH3)2* → N(CH3)2* + SiCl2*", "face": "NiSi(010)", "about": "Part of a network of reactions for the thermal atomic layer deposition of NiSi on itself. The slab was cut from the crystal at rev-vdW-DF2's lattice (a = 5.156, b = 3.364, c = 5.600 Å), and is 6.7 Å thick, with its lowest 40% of atoms held and Ni and Si outermost. In rev-vdW-DF2 its surface energy is 16% above that of the lowest face that was tried, (111), at chemical potentials midway between those of the film's equilibria with its two neighbouring solids. In rev-vdW-DF2's tests of this slab with Cl, CO and an adatom, a finer k-mesh than the energies' moved an energy of adsorption by up to 0.01 eV (0.9%), a wider cell (where the site was the same) by 0.05 eV (3.9%), and more held layers by 0.03 eV (2.3%), where the percentages are of those energies' mean size. Large adsorbates in the wide cell also shift the top atoms sideways, by up to 0.5 Å, which those tests don't cover. ", "method": "Plane-wave PAW DFT in our DFT code. rev-vdW-DF2 made the structures and vibrations, from starts that learned potentials proposed, and r²SCAN+rVV10, optB88-vdW and RPBE are single points on those structures. optB88-vdW is close kin to rev-vdW-DF2, so their agreement shows little, and RPBE has no dispersion, so it binds large fragments too weakly. A star marks what is adsorbed. Each fragment is alone in its cell on a clean face, where a film that grows is crowded and rough. Energies are electronic, with no zero-point energy unless they say so. The slab is Ni40Si40, with its lowest 32 atoms held, in a cell of 1.16 nm² by 22.5 Å, with a dipole correction. Its k-mesh is 2×2 shifted for structures and 3×3 shifted for energies, which are extrapolated from a Gaussian smearing of 0.2 eV. Each energy had a search for lower electronic states. rev-vdW-DF2's also tested for a magnet, and the other methods have spin only where it found one. Wavenumbers are with the slab held still, so by the reduced mass the stretch of a bond to one of its atoms is too low, by up to about half where that atom is much the lighter. Reactants and products are each at their lowest found, and apart, from runs that aren't among those timed here. Atoms count as bonded within 1.22 times the sum of their covalent radii plus 0.1 Å, and hollows of different stacking aren't told apart.", "search": "The learned potential PET-MAD began 18 scans and 40 guesses with the bonds half made, and refined the lowest, which it also tried at 24 other places. Another learned potential climbed from 32 copies of the lowest tops. DFT tried 3 of the lowest paths, and a lower one may exist. Moves between sites and conformers are taken to be faster than the step. One calculator jumped between all these structures, which is the likely cause of any warning on its trajectory's energy.", "known_errors": ["Against 15 barriers of small molecules on Ru, Rh, Ir and NiAl, derived from measurements (three are those of functionals that match molecular beams, one of them RPBE), the mean absolute error was 0.41 eV (46% of the mean size) in rev-vdW-DF2, 0.50 (55%) in r²SCAN+rVV10, 0.35 (39%) in optB88-vdW and 0.16 (18%) in RPBE. On average rev-vdW-DF2 put the 7 from the gas 0.56 eV (77%) too low, the 5 splittings on the surface 0.29 eV (31%) too low and the 3 recombinations 0.28 eV (22%) too high. In rev-vdW-DF2, 29 differences between them of over 0.2 eV (0.87 on average) were 58% off, and 86% had the right sign. So rev-vdW-DF2 missed our pass mark (0.2 eV and 25%, with differences under 50% off and 85% right in sign). RPBE met it. Trends between faces are barely tested. No measured case had a halogen, a precursor or a large ligand, or was on Mo or a silicide.", "A random 162 steps were searched again on PET-MAD alone, about three times as hard and from another seed. In rev-vdW-DF2 its top was over 0.1 eV lower (about 14% of a typical barrier) in 24, and that much higher in 11. Only 10 of the lower ones were converged saddles that lead to the products, and those were at most 0.5 eV lower.", "As a test of the program alone, VASP made r²SCAN+rVV10 single points on the same structures for 1099 steps of smaller fragments without spin. Its barriers differed from our DFT code's by a mean 0.004 eV (0.6% of their mean size), and by at most 0.03."], "outcome": "The top is a saddle that was converged on DFT's forces, with a negative curvature along its mode. DFT relaxations from its two sides gave the structures before and after it. Those could stop at 0.05 eV/Å, so either may be a shelf and no true minimum.", "top_above_the_reactants_eV": {"rev-vdW-DF2": 0.48, "r²SCAN+rVV10": 0.47, "optB88-vdW": 0.52, "RPBE": 0.57, "range": "0.10 eV, 20% of their mean size (0.05 eV without RPBE)"}, "reaction_energy_eV": {"rev-vdW-DF2": -0.32, "r²SCAN+rVV10": -0.46, "optB88-vdW": -0.28, "RPBE": -0.3, "range": "0.18 eV, 53% of their mean size (0.18 eV without RPBE)", "signs": "agree"}, "rates": {"about": "By transition-state theory, at kT/h over the highest in free energy of the top and the two sides, with no tunnelling, diffusion or count of equivalent paths. Where two fragments meet, a constant is per site, and is to be multiplied by both coverages. The adsorbate's atoms vibrate harmonically on a rigid slab, with imaginary modes and those under 50 cm⁻¹ raised to that, which understates the entropy of what is loosely bound.", "°C": [200, 300, 400], "forward": {"rev-vdW-DF2_zero_point_change_to_the_top_eV": -0.04, "rev-vdW-DF2_prefactor_over_the_top_at_300_°C_per_s": "3.6e+12", "log10_rate_constant_per_s": {"rev-vdW-DF2": [7.9, 8.7, 9.3], "r²SCAN+rVV10": [7.9, 8.8, 9.4], "optB88-vdW": [7.4, 8.3, 9.0], "RPBE": [6.9, 7.9, 8.6], "range": [1.0, 0.9, 0.8], "range_without_RPBE": [0.5, 0.5, 0.4]}}, "backward": {"rev-vdW-DF2_zero_point_change_to_the_top_eV": 0.0, "rev-vdW-DF2_prefactor_over_the_top_at_300_°C_per_s": "2.2e+12", "log10_rate_constant_per_s": {"rev-vdW-DF2": [3.8, 5.3, 6.4], "r²SCAN+rVV10": [2.5, 4.2, 5.4], "optB88-vdW": [3.8, 5.3, 6.4], "RPBE": [3.0, 4.7, 5.8], "range": [1.3, 1.1, 1.0], "range_without_RPBE": [1.3, 1.1, 1.0]}}}, "in_rev-vdW-DF2": {"apart": {"SiCl2N(CH3)2*": "N to 1 Si; Si to 1 Ni and 1 Si", "N(CH3)2*": "N to 2 Si", "SiCl2*": "Cl to 1 Ni; Si to 2 Si"}, "along_the_path": {"before": {"eV_against_the_top_on_the_structures_mesh": -0.45, "parting_N5–Si10_Å": 1.88, "bonded": "N to 1 Si; Si to 1 Si"}, "top": {"eV_against_the_top_on_the_structures_mesh": 0.0, "parting_N5–Si10_Å": 2.36, "bonded": "N to 1 Si; Si to 1 Ni and 2 Si; Cl to 1 Ni"}, "after": {"eV_against_the_top_on_the_structures_mesh": -0.66, "parting_N5–Si10_Å": 3.99, "bonded": "N to 1 Si; Si to 2 Si; Cl to 1 Ni"}}, "at_the_top": {"bonds_to_the_slab_Å": {"N5–Si(s)": [1.89], "Si10–Si(s)": [2.37, 2.59], "Si10–Ni(s)": [2.79], "Cl11–Ni(s)": [2.45]}, "own_bonds_Å": {"C1–N5": 1.49, "N5–C6": 1.48, "N5–Si10": 2.36, "Si10–Cl11": 2.18, "Si10–Cl12": 2.1}, "bader_charge_e": -0.66, "bader_charges_e": {"C1": 0.28, "N5": -1.34, "C6": 0.28, "Si10": 1.39, "Cl11": -0.67, "Cl12": -0.73}, "work_function_eV": {"clean": 5.01, "with_it": 4.7}, "d_band_centre_of_the_bonded_atoms_when_clean_eV": -1.77, "largest_move_of_a_slab_atom_Å": 0.22, "wavenumbers_cm-1": "155i 69 73 88 117 131 156 191 218 221 249 259 305 322 403 420 468 505 861 992 1065 1079 1124 1179 1367 1385 1399 1417 1428 1437 2829 2912 2931 2989 3006 3033", "structure_Å": "C1 0.00 0.00 2.79; H2 0.19 -0.47 3.76; H3 -0.99 -0.30 2.42; H4 0.02 1.10 2.91; N5 1.06 -0.42 1.83; C6 2.34 0.10 2.35; H7 2.35 1.20 2.34; H8 3.19 -0.26 1.73; H9 2.50 -0.26 3.38; Si10 1.31 -2.76 1.68; Cl11 -0.71 -2.98 2.48; Cl12 2.39 -3.06 3.46; Si(s) 0.58 0.18 0.10; Si(s) 2.80 -2.25 -0.08; Si(s) 0.73 -4.76 0.14; Ni(s) -0.93 -3.08 0.05"}}, "run_times": ["a search for a fragment's poses with the learned potential PET-MAD (92 atoms): 818 s on 16 vCPUs (Intel Xeon).", "a search for a step's saddles with the learned potential PET-MAD (92 atoms): 446 s on 16 vCPUs (Intel Xeon).", "rev-vdW-DF2 search for a saddle and its ends in our DFT code, with the learned potential PET-MAD choosing the steps (92 atoms): 781 s on 16 vCPUs (AMD EPYC).", "rev-vdW-DF2 relaxation of a slab in our DFT code (80 atoms): 40 s on 16 vCPUs (Intel Xeon).", "rev-vdW-DF2 single point on a slab in our DFT code, with a search for lower electronic states, 3 runs (80 to 92 atoms): 25 to 336 s each on 16 vCPUs (AMD EPYC, Intel Xeon).", "r²SCAN+rVV10 single point on a slab in our DFT code, with a search for lower electronic states, 2 runs (80 to 92 atoms): 243 to 305 s each on 16 vCPUs (Intel Xeon).", "optB88-vdW single point on a slab in our DFT code, with a search for lower electronic states, 2 runs (80 to 92 atoms): 48 to 105 s each on 16 vCPUs (Intel Xeon).", "RPBE single point on a slab in our DFT code, with a search for lower electronic states, 2 runs (80 to 92 atoms): 28 to 50 s each on 16 vCPUs (AMD EPYC).", "searches for saddles and their ends with a learned potential, and not DFT (92 atoms): 19 s on one shared H100.", "rev-vdW-DF2 force constants of an adsorbate by finite differences in our DFT code, 2 runs (92 atoms): 1,784 to 1,832 s each on 16 vCPUs (Intel Xeon)."]}